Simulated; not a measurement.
{"formula": "Zn3MnFe8O16", "space_group": "P-4m2", "property": "refractive index and optical absorption", "method": {"name": "r²SCAN+U by independent particles, moved to HSE06's gap, without excitons, local fields, phonons or spin–orbit coupling", "program": "dft", "known_error": "We have no test on magnets, and in our tests on 54 other crystals with direct gaps over 1.2 eV, it missed the refractive index measured below the gap by 3% on average."}, "notes": ["In a magnet one shift for all transitions is crude, and those within an ion's own shell, which colour many such crystals, are missing.", "The onsets share the error of HSE06's gap. In our tests on 44 magnetic insulators of 3d metals, HSE06 missed the measured gap, mostly an edge of absorption, by 0.7 eV on average, and was usually too wide.", "The remaining notes are on the crystal's structure and ground state.", "In our tests on oxides, the gap in r²SCAN with a U missed measured ones by 0.5 eV on average, and was about as often too wide as too narrow.", "r²SCAN+U can choose the wrong magnetic order, or give one to a crystal that really has none."], "values": {"refractive_index_at_long_wavelengths": 2.21, "electronic_permittivity": 4.89, "refractive_index_at_589_nm": 2.36, "refractive_index_at_589_nm_by_polarisation": {"across c": 2.35, "along c": 2.37}, "birefringence_at_long_wavelengths": 0.012, "birefringence_at_589_nm": 0.02, "abbe_number": null, "onset_of_direct_absorption_at_1_per_μm_eV": 2.69, "onset_above_band_gap_eV": 0.32, "onset_of_direct_absorption_at_10_per_μm_eV": 3.09, "direct_absorption_at_589_nm_per_μm": 0, "efficiency_of_an_ideal_solar_cell_0.5_μm_thick_by_direct_absorption_percent": 9.5}, "structure": {"cell": {"a": 5.987, "c": 8.477}, "sites": [["Zn", "1a", 0, 0, 0], ["Zn", "2g", 0, 0.5, 0.249], ["Mn", "1c", 0.5, 0.5, 0.5], ["Fe", "4j", 0.2494, 0, 0.3736], ["Fe", "4k", 0.249, 0.5, 0.8758], ["O", "4j", 0.2313, 0, 0.6148], ["O", "4j", 0.2692, 0, 0.1339], ["O", "4k", 0.2273, 0.5, 0.6373], ["O", "4k", 0.2705, 0.5, 0.1147]], "relaxed_in": "r²SCAN+U (U = 1.7 eV on Mn and 2.5 eV on Fe)", "starting_structure": "a calculated one from the Materials Project"}, "ground_state": {"method": "r²SCAN+U", "program": "dft", "energy_above_hull_meV_per_atom": 0, "magnetic_order": "antiferromagnetic"}, "notes_on_the_results": {"notes": ["Every transition is moved up by 0.67 eV, which makes the least direct gap 2.36 eV, as in HSE06. That is also its band gap. The calculated cell, of 56 atoms, is nearly 4 copies of a smaller one, whose bands it folds together, so the least direct gap here may be an indirect gap of that smaller cell.", "The transition across r²SCAN+U's least direct gap is forbidden or nearly so: its Kane energy 2|p|²/m is under 0.01 eV. The first transition at that point whose mean Kane energy is 1 eV or more lies 2.07 eV higher.", "Direct absorption that is under 1 per μm, but can still matter in a thick piece, begins at the least direct gap of 2.36 eV.", "Some polarisation reaches 1 per μm at 2.59 eV, and at 2.70 eV all of them do, a spread of 0.11 eV. By axis, it is first reached at 2.70 eV across c and 2.59 eV along c. In between, the strongest absorption falls back to 1.5 per μm, at 2.69 eV.", "Up to 9 eV, the mean ε₂, smoothed by 0.1 eV, has peaks of 2.6 at 3.4 eV, 5.2 at 4.6 eV and 5.7 at 6.4 eV.", "The mean index rises by 0.1705 from 656 to 486 nm, for an Abbe number of 8.0, which doesn't count, since the crystal absorbs at or near those wavelengths.", "Sunlight (AM1.5G) offers 8.0 mA/cm² above the band gap of 2.36 eV, of which a film 500 nm thick on a mirror, with no reflection at its front, absorbs 5.0. With only the radiative loss of a perfect absorber with that gap, a film's efficiency would be 9.5%."]}, "run_times": {"this_property": ["HSE06 single point with band energies (56 atoms, 9 k-points, bands at 5 k-points, spin-polarised): 1.7 min on 32 vCPUs (AMD EPYC).", "r²SCAN+U single point with independent-particle optics (56 atoms, 100 k-points, 50-point k-mesh for the optics, 507 bands, k·p interpolation between the k-points, spin-polarised): 4.4 min on 16 vCPUs (AMD EPYC).", "r²SCAN+U single point with independent-particle optics (56 atoms, 100 k-points, 1 k-point for the optics, 164 empty bands, spin-polarised): 5.0 min on 16 vCPUs (AMD EPYC).", "Together these used 3.4 vCPU-hours."]}}